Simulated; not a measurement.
{"formula": "CuScSe2", "space_group": "P2_1/c", "property": "refractive index and optical absorption", "method": {"name": "r²SCAN by independent particles, moved to HSE06's gap, without excitons, local fields, phonons or spin–orbit coupling", "program": "dft", "known_error": "In our tests on 54 crystals with direct gaps over 1.2 eV, it missed the refractive index measured below the gap by 3% on average, while Abbe numbers were about a quarter too high, and absorption near the edge was often only half the measured."}, "notes": ["The onsets share the error of HSE06's gap. In our tests on 80 compounds of Cu or Ag, HSE06 missed the measured gap by 0.35 eV on average, and was usually too narrow.", "The remaining notes are on the crystal's structure and ground state.", "r²SCAN puts Cu's and Ag's filled d levels too high, so such a compound's gap is typically 0.6 to 1.1 eV too narrow, and can close."], "caution": "Some of these results are doubtful; see the notes after them.", "structure": {"cell": {"a": 9.222, "b": 7.77, "c": 12.672, "beta": 132.96}, "sites": [["Cu", "4e", 0.1686, 0.0017, 0.3953], ["Cu", "4e", 0.3283, 0.2489, 0.3541], ["Sc", "4e", 0.001, 0.2432, 0.5056], ["Sc", "4e", 0.4958, 0.4989, 0.2402], ["Se", "4e", 0.1614, 0.504, 0.7004], ["Se", "4e", 0.1695, 0.5053, 0.2081], ["Se", "4e", 0.3342, 0.7468, 0.5425], ["Se", "4e", 0.3332, 0.2422, 0.0481]], "relaxed_in": "r²SCAN", "starting_structure": "a calculated one from the Alexandria database"}, "values": {"refractive_index_at_long_wavelengths": 3.05, "electronic_permittivity": 9.29, "refractive_index_at_589_nm": 3.91, "refractive_index_at_589_nm_by_polarisation": {"at 28° from a": 3.83, "along b": 3.91, "at 15° from c": 4.01}, "birefringence_at_long_wavelengths": 0.038, "birefringence_at_589_nm": 0.179, "abbe_number": null, "onset_of_direct_absorption_at_1_per_μm_eV": 2.14, "onset_above_band_gap_eV": 0.59, "onset_of_direct_absorption_at_10_per_μm_eV": 2.28, "direct_absorption_at_589_nm_per_μm": 0.69, "efficiency_of_an_ideal_solar_cell_0.5_μm_thick_by_direct_absorption_percent": 16.8}, "ground_state": {"method": "r²SCAN", "program": "dft", "energy_above_hull_meV_per_atom": 0, "magnetic_order": "none"}, "notes_on_the_results": {"notes": ["Every transition is moved up by 0.64 eV, which makes the least direct gap 1.57 eV, as in HSE06. The band gap in HSE06 is 1.55 eV, and without phonons nothing is absorbed between the two.", "The transition across r²SCAN's least direct gap, at Γ, is forbidden or nearly so: its Kane energy 2|p|²/m is under 0.01 eV. The first transition at that point whose mean Kane energy is 1 eV or more lies 0.58 eV higher.", "Direct absorption that is under 1 per μm, but can still matter in a thick piece, begins at the least direct gap of 1.57 eV.", "The polarisations' onsets lie close together: their spread, from where one reaches 1 per μm to where all do, is 0.02 eV.", "Up to 9 eV, the mean ε₂, smoothed by 0.1 eV, has peaks of 12 at 2.6 eV, 11 at 4.0 eV and 7.0 at 7.3 eV.", "Light of 589 nm lies above the direct gap, so the index there is the real part of a complex one, which we haven't tested and which can change fast with the wavelength. The mean index rises by 0.4889 from 656 to 486 nm, for an Abbe number of 6.0, which doesn't count, since the crystal absorbs at or near those wavelengths.", "Sunlight (AM1.5G) offers 27.4 mA/cm² above the band gap of 1.55 eV, of which a film 500 nm thick on a mirror, with no reflection at its front, absorbs 14.9. With only the radiative loss of a perfect absorber with that gap, a film's efficiency would be 16.8%.", "Spin–orbit coupling, which is left out, narrows the band gap by 0.07 eV, and may move the onsets by as much."]}, "run_times": {"this_property": ["HSE06 single point with band energies (32 atoms, 24 k-points, bands at 3 k-points): 94 s on 32 vCPUs (Intel Xeon).", "r²SCAN single point with independent-particle optics (32 atoms, 54 k-points, 414 bands, k·p interpolation between the k-points): 3.3 min on 16 vCPUs (Intel Xeon).", "r²SCAN single point with independent-particle optics (32 atoms, 54 k-points, 1 k-point for the optics, 85 empty bands): 72 s on 16 vCPUs (Intel Xeon).", "Together these used 2.0 vCPU-hours."]}}